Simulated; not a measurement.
{"formula": "Sc7S", "space_group": "Cmcm", "property": "electron–phonon coupling and superconductivity", "method": {"name": "An attempt at harmonic phonons and their coupling to the electrons by linear response in r²SCAN, without spin–orbit coupling, and then at the isotropic Eliashberg equations, with an assumed μ* of 0.13, the conventional value (arXiv:cond-mat/9604124), which we take at the phonons' root mean square energy", "program": "dft", "known_error": "In our tests on 39 superconductors it gave 0.3 to 5.5 times the measured transition temperature, and typically 1.3 times, on 20 its λ was typically 1.5 times the value inferred from experiment, and a few metals that hardly superconduct, or don't, got transitions of up to 12 K."}, "notes": ["Spin fluctuations are left out, and if they are strong here they would lower the transition, or remove it."], "caution": "Some of these results are doubtful; see the notes after them.", "structure": {"cell": {"a": 3.516, "b": 11.473, "c": 17.849}, "sites": [["Sc", "4c", 0, 0.0346, 0.25], ["Sc", "8f", 0, 0.1446, 0.0153], ["Sc", "8f", 0, 0.2522, 0.6558], ["Sc", "8f", 0, 0.476, 0.1101], ["S", "4c", 0, 0.3558, 0.25]], "relaxed_in": "r²SCAN", "starting_structure": "a guess, made by putting other elements into a known structure and scaling its cell"}, "values": {"electron_phonon_coupling_lambda": null, "superconducting_temperature_K": null}, "ground_state": {"method": "r²SCAN", "program": "dft", "energy_above_hull_meV_per_atom": 58, "magnetic_order": "ferromagnetic", "kind_of_order_is_decided_in_this_method": false}, "notes_on_the_results": {"notes": ["No value is given. The ground state has moments, which a run in PBEsol didn't keep, and this calculation is of the crystal without them.", "The run's numbers follow all the same. They may be far off.", "The DFT code relaxed the crystal again in r²SCAN, where its volume is 0.3% smaller. Linear response gave its harmonic phonons and their coupling to the electrons, on a mesh that stands for a supercell 16 Å wide. The electrons' smearing of 0.4 eV, with which the phonons were calculated, can hide a weak charge-density wave. For the sums over the Fermi surface, the phonons and their coupling were interpolated onto a much denser mesh.", "Coupling: λ = 0.52, with 1.19 states per eV per atom at r²SCAN's Fermi level. The phonons that couple have a logarithmic mean of 15.7 meV and a root mean square of 18.5 meV, so λ⟨ω²⟩ = 178 meV². That product goes inversely as the mass of the atoms that move, so it weighs light atoms most, and compares the strength of scattering only between crystals of like masses. The highest phonon is 35.0 meV.", "Phonons under 16.2 meV give half of λ. By wavevector, the 43% of the zone that couples most strongly gives half. The three lowest of the 48 branches give 23%. By the atoms that move, Sc gives 0.47 and S gives 0.05.", "Transition: the isotropic Eliashberg equations give 1.4 K with an assumed repulsion of μ* = 0.13 at the phonons' root mean square energy, 2.4 K with 0.10 and 0.77 K with 0.16. McMillan's formula gives 1.6 K, and Allen and Dynes's 1.7 K.", "The anisotropic equations, which let the gap vary over the Fermi surface as it can in a clean crystal, and follow the density of states away from the Fermi level, give 1.6 K. At a quarter of that temperature, the middle 90% of the states at the Fermi level have gaps of 0.18 to 0.29 meV, a spread of 50% of their mean.", "The coupling makes the electrons 1 + λ = 1.52 times as heavy, and with that their heat capacity over the temperature is γ = 34.17 mJ/(mol K²) per formula unit. The bands alone give a plasma energy of E = 2.1 eV and a Fermi speed of v = 0.18 × 10⁶ m/s, in the mean over directions. Without defects, the London penetration depth is then ħc√(1 + λ)/E = 118 nm. Mitrović's fit gives a superconducting gap of Δ = 0.218 meV for the isotropic transition, and so a coherence length of ħv/(πΔ(1 + λ)) = 111 nm.", "With an eighth of the points on the mesh for the Fermi surface, λ comes out within 1%, and the transition within 0.1 K. The full mesh's density of states is within 3% of the converged one. The phonons' own mesh wasn't refined. At q = (0, 0, 0.5), q = (0, 1, 0.5) and q = (0.5, 0.5, 0.5) in the reciprocal axes of the cell that is given, where a distortion would double the primitive cell, the phonons are merely interpolated, so an instability there could be missed.", "The remaining notes are on the crystal's structure and ground state.", "The magnetic order is undecided, since the lowest states are too close to rank with confidence. DFT often gives a metal weak moments that the real one lacks, so this one's may not be real.", "In its magnetic order, a distortion shifts atoms by up to 0.02 Å, which is averaged out in the structure that is given."]}, "run_times": {"this_property": ["r²SCAN single point (16 atoms, 40 k-points): 16 s on 4 vCPUs (Intel Xeon).", "r²SCAN single point (16 atoms, 300 k-points): 20 s on 16 vCPUs (Intel Xeon).", "r²SCAN relaxation (16 atoms, 225 k-points, 6 steps): 26 s on 16 vCPUs (AMD EPYC).", "r²SCAN DFPT electron–phonon coupling with its ground state, Boltzmann resistivity and Eliashberg equations (16 atoms, 96 k-points, 12-point q-mesh, 2,592-point fine k- and q-mesh): 1.8 h on 60 vCPUs (Intel Xeon).", "Together these used 108 vCPU-hours."]}}